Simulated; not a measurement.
{"material": "amorphous Y₂O₃", "defect": "interstitial F", "method": "These results are calculated by density functional theory, in the hybrid HSE06 unless a key names another functional. The film is modelled by 6 periodic cells, with no surface, which were chosen from 12 for a low energy and a wide gap. First the learned potential PET-MAD-S 1.6 quenched them from the melt at about 600 K/ps, with springs to keep hot anions from pairing. r²SCAN then aged each by keeping whichever of over 100 local disturbances lowered it, and r²SCAN+rVV10 relaxed it to zero stress. Plain r²SCAN then relaxed its atoms once more. Each site is a random hollow of a cell. The film only relaxes about the defect, and isn't melted or annealed with it, so an impurity that was there during growth may be bonded otherwise. The search can move the defect by a bond or more, and to another place at each charge. Our plane-wave PAW DFT code relaxed each charge at fixed volume and spin, first in r²SCAN (500 eV) from distorted starts and from the neighbouring charges' structures, and then in HSE06 (450 eV) from the best of those, at the k-point (¼, ¼, ¼), with Γ too for the band edges. Spin–orbit coupling and zero-point motion are left out. Charged cells have Kumagai and Oba's correction, and vertical levels that of Gake et al., both in our own code, with the film's dielectric constants from perturbation theory in r²SCAN, at Γ in one to three of its cells.", "known_error": "In our tests, mostly on vacancies, H and main-group guests in oxides and nitrides, a site's thermodynamic level in HSE06 moved by 0.05 eV in VASP at the same structures (root mean square), by 0.2 in a cell four times as large, and by 0.2 with 60% more starts, which moved a mean of six sites by 0.1. Most hardly moved, and a few by 1 eV or more. Those starts moved HSE06's vertical levels by 0.4 eV, and formation energies in both HSE06 and r²SCAN by 0.2, apart from two sites in Si₃N₄. Where we compared them, HSE06's gaps of such cells lay from about 1.5 eV under measured ones (SiO₂ and AlN) to about 1 over (Nb₂O₅), so whether a level near an edge is in a real film's gap isn't settled.", "check_against_measurements": "In HSE06, eleven vertical levels in amorphous oxides were 0.9 eV from measured absorption, photoemission and detrapping energies (root mean square), which misses our bar of 0.6, though an absorption also has the attraction that these leave out. The error in a change was 1.2 eV, against 2.1 for predicting none. HSE06's thermodynamic levels in two silicate glasses failed against redox potentials in melts: under 80% of pairs were in order, and changes were worse than predicting none. A melt compensates each charge and these cells don't, and the errors follow the defect's charge, by about 1 eV for each unit.", "definitions": "A level is the Fermi level at which two relaxed charges are equal in energy, whatever barrier lies between them. A vertical level keeps the atoms of its first charge, and has no attraction between electron and hole. Each method's edges are its own highest filled and lowest empty levels of the same cell with nothing added. They can be tail states, and they and the film's own traps can lie on the miscoordinated atoms that a fast quench leaves. U is the level at which a charge gains an electron less that at which it loses one. It is given only at sites where every carrier is on or beside the defect, so its mean needn't be the difference of the mean levels. A carrier counts as spread if under about half of it lies in a sphere of 15 atoms' volume. So small a cell can't hold a shallow, hydrogen-like state. A state with no unpaired electron is spin-restricted. Each method has its own state of each charge, which is the lowest that it found, except that one with a spread carrier has to be 0.7 eV lower to count, and one with a carrier trapped elsewhere 0.5 eV. Charges that weren't tried can be lower, as the film itself can trap further carriers. A bond is any contact within 0.45 Å of the covalent radii's sum that no third atom bridges at over 80°. Formation energies have the Fermi level at the method's own valence edge, and exchange atoms with F₂ molecules. They leave out what the glass itself gained, where undoing the defect shows a gain. An atom's spin or share is that in its Voronoi cell.", "charges_tried": ["0", "−1"], "site": "1 of 6", "place_angstrom": [4.28, 1.03, 7.17], "the_host_cells_atoms_by_number_of_bonds_in_r2scan": {"O": {"3": 5, "4": 50, "5": 8}, "Y": {"5": 7, "6": 25, "7": 10}}, "structure_before_relaxing_made_from_the_r2scan_host": {"lattice_angstrom": [[11.447, -0.63, -0.244], [-0.638, 11.466, -0.022], [-0.244, -0.023, 11.673]], "positions_angstrom": {"O1": [-1.3, 8.05, 9.41], "O2": [4.0, 6.81, 1.07], "O3": [8.8, 2.86, 5.85], "O4": [5.78, 7.63, 10.73], "O5": [1.81, 8.59, 10.9], "O6": [0.43, 0.44, 5.36], "O7": [6.65, 5.48, 5.06], "O8": [5.07, 10.52, 9.45], "O9": [8.83, 3.55, 8.6], "O10": [-0.7, 9.16, 1.56], "O11": [3.19, 5.46, 10.07], "O12": [2.24, 10.98, 5.9], "O13": [8.28, -0.29, 6.14], "O14": [6.26, 0.09, 3.66], "O15": [3.52, 0.38, 0.17], "O16": [0.03, 3.44, 5.48], "O17": [-0.06, -0.43, 8.0], "O18": [3.64, 8.21, 5.31], "O19": [1.57, 3.21, 3.0], "O20": [1.84, 8.87, 2.62], "O21": [0.8, 0.23, 2.47], "O22": [4.72, 2.77, 2.0], "O23": [3.01, 5.08, 6.77], "O24": [7.94, 8.95, 0.89], "O25": [8.37, 0.71, 9.54], "O26": [5.53, 4.9, 7.53], "O27": [2.99, 2.26, 8.83], "O28": [9.39, 0.52, 3.33], "O29": [6.64, 1.1, 11.92], "O30": [5.51, 8.12, 3.34], "O31": [0.7, 2.22, -0.08], "O32": [1.08, 6.11, 1.84], "O33": [-0.35, 8.97, 4.67], "O34": [5.81, 2.56, 5.43], "O35": [0.27, 5.18, 10.81], "O36": [4.89, 10.85, 6.35], "O37": [9.27, 5.97, 3.02], "O38": [9.59, -0.06, 0.45], "O39": [6.35, 5.49, 1.85], "O40": [11.61, 1.63, 8.48], "O41": [9.11, 3.28, -0.02], "O42": [0.09, 5.55, 8.01], "O43": [2.23, 10.83, 8.69], "O44": [5.15, 9.82, 0.6], "O45": [5.81, 1.82, 8.56], "O46": [5.98, 4.23, 10.79], "O47": [6.59, 8.0, 6.32], "O48": [10.36, 3.0, 2.43], "O49": [-0.21, 10.53, -0.76], "O50": [1.36, 8.22, 7.58], "O51": [3.91, 5.42, 4.12], "O52": [2.92, 2.34, 5.83], "O53": [8.22, 9.22, 4.02], "O54": [7.69, 6.01, 8.68], "O55": [8.14, 9.51, 9.65], "O56": [3.49, 0.3, 3.05], "O57": [7.76, 3.11, 3.06], "O58": [9.33, 6.18, -0.13], "O59": [0.42, 6.11, 4.71], "O60": [4.09, 7.62, 8.34], "O61": [9.28, 5.51, 5.91], "O62": [2.62, 3.92, 0.46], "O63": [9.37, 8.07, 6.42], "Y64": [1.16, 10.48, 4.11], "Y65": [1.22, 10.2, 0.86], "Y66": [7.77, 1.39, 4.68], "Y67": [0.34, 4.14, 1.16], "Y68": [1.62, 0.89, 7.28], "Y69": [4.86, 6.48, 6.02], "Y70": [3.28, 9.46, 7.07], "Y71": [6.36, 11.52, 7.91], "Y72": [11.13, 6.74, 6.16], "Y73": [5.57, 5.92, 9.46], "Y74": [9.8, 5.29, 9.64], "Y75": [4.41, 0.82, 4.96], "Y76": [7.59, 4.46, 6.9], "Y77": [2.62, 1.95, 1.62], "Y78": [8.35, 4.93, 1.28], "Y79": [1.99, 4.41, 4.89], "Y80": [5.32, 0.27, 1.66], "Y81": [4.69, 4.58, 0.61], "Y82": [-2.12, 10.66, 2.46], "Y83": [8.75, 1.7, 1.48], "Y84": [0.02, 1.93, 3.84], "Y85": [0.39, 9.52, 9.13], "Y86": [10.55, 3.02, 7.24], "Y87": [8.13, 7.09, 4.72], "Y88": [9.85, 4.14, 4.25], "Y89": [2.1, 6.53, 0.02], "Y90": [10.53, 0.22, 10.05], "Y91": [3.43, 7.42, 3.22], "Y92": [7.4, 2.61, 10.11], "Y93": [9.57, 10.1, 5.76], "Y94": [6.12, 7.79, 1.3], "Y95": [7.08, 10.56, -0.57], "Y96": [2.21, 6.3, 8.28], "Y97": [4.32, 3.16, 7.29], "Y98": [4.16, 0.7, 9.82], "Y99": [1.54, 3.42, 10.1], "Y100": [4.05, 8.82, 10.4], "Y101": [8.08, 8.0, 8.1], "Y102": [6.09, 9.63, 4.83], "Y103": [5.78, 4.07, 3.63], "Y104": [9.33, 8.27, 11.15], "Y105": [-0.12, 7.55, 2.96], "F106": [4.28, 1.03, 7.17]}}, "gap_in_hse06_ev": 5.4, "gap_in_r2scan_ev": 4.39, "levels": [{"charges": "0/−1", "above_valence_edge_in_hse06_ev": 0.76, "below_conduction_edge_in_hse06_ev": 4.65, "above_valence_edge_in_r2scan_ev": 0.22, "notes_on_hse06": ["Here a carrier lies mainly on the film's atoms beyond the defect's first neighbours at charge 0, in a trap that the film has anyway or that the defect made."]}], "states_in_hse06": [{"charge": "0", "unpaired_electrons": 1, "carriers": "some trapped elsewhere in the film", "lowest_of_the_charges_tried_at_fermi_levels": "below 0.76 eV", "formation_energy_in_hse06_ev": -1.82, "formation_energy_in_r2scan_ev": -2.38, "bonds_of_the_added_F": "Y at 2.25, Y at 2.33, Y at 2.36, Y at 2.40 Å", "atoms_with_most_spin": [{"atom": "O62", "spin": 0.72, "from_the_added_atom_angstrom": 4.6, "bonds": "Y at 2.31, Y at 2.31, Y at 2.40, Y at 2.50, Y at 2.71 Å"}, {"atom": "O19", "spin": 0.12, "from_the_added_atom_angstrom": 5.9, "bonds": "Y at 2.12, Y at 2.24, Y at 2.35, Y at 2.53 Å"}], "other_minima": [{"uncorrected_energy_over_this_in_hse06_ev": 0.65, "unpaired_electrons": 1, "carriers": "on or beside the defect"}], "unpaired_electrons_tried_in_either_method": [1], "starts": {"HSE06": 3, "r²SCAN": 27}, "largest_force_ev_per_angstrom": 0.033, "relaxed_positions_of_atoms_that_moved_over_0.15_angstrom": {"O2": [3.91, 7.5, 1.02], "O5": [1.92, 8.05, 10.32], "O11": [3.36, 5.17, 10.24], "O15": [3.74, -0.52, 0.04], "O18": [3.86, 8.4, 5.27], "O22": [4.75, 2.66, 2.13], "O24": [8.04, 8.83, 0.84], "O27": [3.47, 2.28, 11.19], "O30": [5.73, 7.97, 3.4], "O31": [0.89, 2.26, 0.06], "O32": [0.84, 6.14, 1.66], "O35": [0.43, 5.04, 10.68], "O37": [9.15, 5.94, 2.93], "O39": [6.17, 5.38, 1.7], "O44": [5.5, 9.87, 0.8], "O46": [6.39, 4.34, 10.81], "O49": [-0.06, 10.46, -0.75], "O55": [8.34, 9.55, 9.69], "O56": [3.4, 0.23, 2.89], "O60": [4.12, 7.44, 8.15], "O62": [2.66, 4.3, 0.91], "Y65": [1.17, 10.29, 1.07], "Y67": [0.17, 4.15, 1.08], "Y74": [9.95, 5.31, 9.56], "Y78": [8.25, 4.93, 1.1], "Y81": [4.88, 4.01, 0.34], "Y89": [2.24, 6.42, 0.09], "Y90": [10.53, -0.01, 9.8], "Y91": [3.55, 7.54, 3.26], "Y92": [7.55, 2.58, 10.08], "Y96": [2.2, 6.37, 8.44], "Y97": [4.42, 3.18, 7.13], "Y99": [1.69, 3.27, 10.17], "Y100": [3.95, 8.97, 10.84], "F106": [2.98, 2.2, 8.56]}}, {"charge": "−1", "unpaired_electrons": 0, "lowest_of_the_charges_tried_at_fermi_levels": "above 0.76 eV", "formation_energy_in_hse06_ev": -1.07, "formation_energy_in_r2scan_ev": -2.17, "correction_included_in_hse06_ev": -0.02, "bonds_of_the_added_F": "Y at 2.25, Y at 2.34, Y at 2.35, Y at 2.41 Å", "unpaired_electrons_tried_in_either_method": [0], "starts": {"HSE06": 1, "r²SCAN": 17}, "largest_force_ev_per_angstrom": 0.034, "relaxed_positions_of_atoms_that_moved_over_0.15_angstrom": {"O2": [3.91, 7.47, 1.0], "O5": [1.93, 8.01, 10.27], "O11": [3.4, 5.22, 10.06], "O15": [3.74, -0.58, 0.0], "O18": [3.86, 8.42, 5.24], "O21": [0.67, 0.17, 2.57], "O22": [4.74, 2.69, 2.14], "O27": [3.57, 2.21, 11.19], "O30": [5.72, 7.98, 3.37], "O31": [0.88, 2.19, 0.04], "O32": [0.82, 6.18, 1.62], "O35": [0.39, 5.03, 10.65], "O37": [9.14, 5.95, 2.91], "O39": [6.16, 5.39, 1.69], "O44": [5.49, 9.86, 0.79], "O46": [6.35, 4.34, 10.8], "O49": [-0.06, 10.46, -0.75], "O50": [1.39, 8.24, 7.42], "O55": [8.31, 9.54, 9.69], "O56": [3.37, 0.25, 2.84], "O60": [4.13, 7.47, 8.08], "O62": [2.61, 4.24, 0.71], "Y64": [1.04, 10.4, 4.18], "Y65": [1.17, 10.33, 1.09], "Y78": [8.24, 4.93, 1.09], "Y81": [4.8, 4.04, 0.34], "Y89": [2.25, 6.35, 0.06], "Y90": [10.58, 0.06, 9.87], "Y91": [3.54, 7.55, 3.23], "Y97": [4.41, 3.19, 7.13], "Y99": [1.75, 3.29, 10.25], "Y100": [3.93, 8.95, 10.83], "F106": [2.99, 2.21, 8.58]}}]}